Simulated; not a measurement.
{"formula": "WMoO6", "space_group": "Amm2", "property": "vacancy", "of": {"defect": "O vacancy", "site": ["O", "4e", 0.5, 0.2443, 0.3425], "charge": 0}, "method": {"name": "r²SCAN supercell, relaxed in a fixed cell", "program": "dft", "known_error": "In 25 pure metals the vacancy's energy was 0.3 eV from the measured one on average and up to 1.1 eV off, and O's in twelve oxides 0.8 eV and up to 1.9; no alloy or metallic compound was checked, and of magnetic compounds only two oxides, whose O vacancies were 0.3 and 0.9 eV too high."}, "notes": ["It is in a supercell of 64 atoms that repeats every 10.7 Å.", "In the compound the chemical potential of O is at most its element's, and wherever it is lower, the vacancy costs less by as much.", "Only the neutral defect was calculated, though in a crystal with a gap a charged one may cost less.", "An element's sites are numbered in the order in which the structure lists them.", "The values leave out spin–orbit coupling.", "The remaining notes are on the crystal's structure and ground state.", "The gap in r²SCAN is typically 20 to 30% too narrow, by our tests."], "structure": {"cell": {"a": 7.364, "b": 5.512, "c": 5.559}, "sites": [["W", "2a", 0, 0, 0], ["Mo", "2b", 0.5, 0, 0.1482], ["O", "4c", 0.2509, 0, 0.0693], ["O", "4d", 0, 0.2455, 0.7965], ["O", "4e", 0.5, 0.2443, 0.3425]], "relaxed_in": "r²SCAN", "starting_structure": "a calculated one from the Materials Project"}, "values": {"formation_energy_with_its_atom_put_in_its_element_eV": 2.7, "the_same_with_no_atom_moved_eV": 4.89, "element_as": "O₂ molecules", "change_of_net_moment_muB": 0.0}, "ground_state": {"method": "r²SCAN", "program": "dft", "energy_above_hull_meV_per_atom": 7, "magnetic_order": "none"}, "notes_on_the_results": {"notes": ["Of the sites that DFT relaxed, the cheapest is O3.", "Relaxing moves the nearest atom, Mo, by 0.61 Å outwards. The distances that shorten by 0.4 Å or more, to under 3.6 Å, are 1 Mo–O from 2.21 to 1.77 Å, 1 O–O from 3.91 to 3.06 Å, 2 O–O from 3.91 to 3.20 Å, 1 O–O from 3.67 to 3.20 Å and 3 O–O from 3.91 to 3.46 Å.", "The crystal's gap in r²SCAN is 1.85 eV, and the vacancy leaves 2.0 electrons in levels about 0.2 eV under the conduction band. In so small a cell, the vacancy's energy can lie 0.5 eV from a lone one's.", "The vacancy is set against the supercell relaxed without it, which lies 0.08 eV under the undistorted crystal. A learned potential (PET-OMat) finds the crystal itself ready to distort, as DFT does, so DFT started from the undistorted crystal. Other minima weren't looked for, and one may be lower. Also relaxed: O2, 0.62 eV higher (its largest move is W's 0.55 Å and its highest filled level lies about 1.9 eV above the valence band); O1, 1.50 eV higher (its largest move is O's 0.33 Å and its highest filled level lies about 1.4 eV above the valence band)."]}, "run_times": {"this_property": ["The learned potential PET-OMat, relaxations of a supercell with a vacancy (63 atoms, 3 defect positions): 2.5 min on 16 vCPUs (AMD EPYC).", "r²SCAN relaxation in a fixed cell, 6 runs (8 k-points): from 29 s (64 atoms, 8 steps) to 52 s (63 atoms, spin-polarised, 7 steps) on 16 vCPUs (AMD EPYC), summing to 4.1 min.", "r²SCAN single point, 9 runs: from 16 s (63 atoms, 8 k-points) to 32 s (63 atoms, 8 k-points, spin-polarised) on 16 vCPUs (AMD EPYC), summing to 3.8 min.", "r²SCAN single point, 4 runs: from 6 s (8 atoms, 64 k-points) to 2.1 min (63 atoms, 8 k-points, spin-polarised) on 4 vCPUs, summing to 4.5 min.", "Together these used 3.1 vCPU-hours.", "Its runs, timed or not, include those on the perfect crystal, but not any shared ones behind its element's energy."]}}